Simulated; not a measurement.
{"formula": "Cr3Pt", "space_group": "Pm-3n", "property": "plasma frequency and Fermi velocity", "method": {"name": "r²SCAN", "program": "The DFT code and BoltzTraP2 26.3.1", "known_error": "In our tests on 28 metals, its plasma frequencies missed the measured ones by 13% in the median and were mostly too high, most of all in the magnets Fe and FeSn, at 1.7 and 2.6 times the measured."}, "notes": ["BoltzTraP2 interpolated the bands from 213 irreducible k-points. The sums over the Fermi surface are at 300 K, without spin–orbit coupling, averaged over magnetic domains. The plasma frequency is Drude's, unscreened. All electrons are taken to have one mean free path λ, which isn't calculated. Correlations that make electrons heavier are left out.", "These are the figures of the magnetic order that is given, and can change much with that order.", "The remaining notes are on the crystal's structure and ground state.", "r²SCAN puts the magnetic metals Cr, Fe and Co too low in energy beside many of their compounds, so one that has been made can seem unstable, most of all where that element is among its competing phases.", "r²SCAN can give a metal moments that are too large, or that the real one lacks, and can choose the wrong order.", "r²SCAN's large moments on Cr made several metals' volumes over 5% too large in our tests."], "caution": "The crystal's structure or ground state is in some doubt; see the notes after the results.", "values": {"plasma_frequency_eV": 2.16, "rms_fermi_velocity_1e5_m_per_s": 2.1, "resistivity_times_mean_free_path_1e-16_ohm_m2": 23.7}, "structure": {"cell": {"a": 4.814}, "sites": [["Cr", "6c", 0.25, 0, 0.5], ["Pt", "2a", 0, 0, 0]], "relaxed_in": "r²SCAN", "starting_structure": "a measured one from the Crystallography Open Database"}, "ground_state": {"method": "r²SCAN", "program": "dft", "energy_above_hull_meV_per_atom": 93, "magnetic_order": "antiferromagnetic"}, "notes_on_the_results": {"notes": ["The remaining notes are on the crystal's structure and ground state.", "Its volume ends 7% larger than in the measured structure from which it began, which is beyond the usual error.", "In its magnetic order, a distortion strains the crystal by up to 0.5% and shifts atoms by up to 0.02 Å, which is averaged out in the structure that is given."]}, "run_times": {"this_property": ["r²SCAN single point with band energies, 3 runs (8 atoms, 864 k-points, spin-polarised): from 65 s (bands at 88 k-points) to 79 s (bands at 213 k-points) on 16 vCPUs, summing to 3.7 min.", "BoltzTraP2, band interpolation and Boltzmann transport, 2 runs (8 atoms, 12 bands): 5 s (88 irreducible k-points) and 7 s (213 irreducible k-points) on 4 vCPUs (Intel Xeon).", "Together these used 60 vCPU-minutes."]}}